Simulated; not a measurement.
{"formula": "CdPdO3", "space_group": "R-3", "property": "band gap", "method": {"name": "HSE06, without phonons or spin–orbit coupling, but for the values that name the coupling", "program": "dft", "known_error": "We have no test on such crystals, and in our tests on nine compounds of Pd, Pt or Ir without moments, none an oxide, fluoride or chloride, HSE06 missed the measured gap by 0.3 eV on average, either way."}, "notes": ["HSE06's band edges were sought on its k-mesh, at points where the ground state's bands lie at or near their edges, and where its own levels pointed to a narrower gap. So a place that symmetry doesn't fix is usually taken from those bands, and is only rough.", "Coordinates of k are in the reciprocal axes of the conventional cell."], "structure": {"cell": {"a": 5.322, "c": 14.907}, "sites": [["Cd", "6c", 0, 0, 0.1344], ["Pd", "6c", 0, 0, 0.339], ["O", "18f", 0.0163, 0.3824, 0.9252]], "relaxed_in": "r²SCAN", "starting_structure": "a calculated one from the Open Quantum Materials Database"}, "values": {"band_gap_eV": 2.46, "gap_type": "indirect", "valence_top_at": "near k = (0.38, 0.04, 0.9)", "conduction_bottom_at": "near k = (0.59, −0.41, 0.96)", "least_direct_gap_eV": 2.64, "least_direct_gap_at": "near k = (0.17, 0.38, 0.98)", "band_gap_with_spin_orbit_eV": 2.47}, "ground_state": {"method": "r²SCAN", "program": "dft", "energy_above_hull_meV_per_atom": 42, "band_gap_eV": 1.28, "magnetic_order": "none"}, "notes_on_the_results": {"notes": ["The gap with spin–orbit coupling is HSE06's, plus the 0.01 eV that the coupling adds to the gap in r²SCAN on this structure."]}, "run_times": {"this_property": ["HSE06 single point with band energies (10 atoms, 5×5×5 k-mesh, bands at 7 k-points): 19 s on 16 vCPUs (Intel Xeon).", "r²SCAN+SOC single point with band energies (10 atoms, 98 k-points, with a search for the band edges over many further k-points): 9 s on 16 vCPUs (Intel Xeon).", "Together these used 7.5 vCPU-minutes.", "Of these, the runs added for a study of the band edges with spin–orbit coupling (methods run: r²SCAN+SOC) used 2.4 vCPU-minutes.", "A calculation may also rest on runs that weren't added for it."]}}